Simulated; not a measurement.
{"formula": "AmZr7O16", "space_group": "P1", "property": "relaxed structure and formation energy", "method": {"name": "r²SCAN", "program": "dft", "known_error": "On compounds of Pa to Cm in our tests, with or without rVV10, it missed over 50 measured formation enthalpies by 0.07 to 0.08 eV per atom and 147 volumes by 2.2% on average."}, "notes": ["DFT took every step of the relaxation. No distortion of lower symmetry was looked for, except any that an order of spins or orbitals brings, so the crystal may be unstable against one.", "The values with spin–orbit coupling rest on a further run, with no atom moved and the spins started along c. All the others leave it out. With Pa to Cm we haven't tested the coupling's effect on the formation energy against measurement, and it can differ much between functionals and between programs.", "The hull is built from a list of measured and predicted phases of these elements, in the same method. Most of those were relaxed by a learned potential and then loosely by DFT, which in a few left the potential's cell as it was.", "In our tests the cohesive energies of 22 transition metals missed by 0.4 eV per atom on average, and a compound carries its elements' errors in proportion.", "In our tests the cohesive energies of Th to Cm missed by up to 1 eV per atom.", "The density takes Am's mass number as 243.", "A label such as Zr1 counts that element's sites, in the structure's order.", "Nearly all the compounds of Am from which the hull is built are copies of like elements' compounds, so a missing competing phase is likelier than usual.", "A partly filled 5f shell has several states in r²SCAN, and a calculation can end in one that is up to 0.1 eV per atom above the lowest, with another gap and another ranking of the magnetic orders. In our tests against measurement, r²SCAN bound trivalent americium too weakly, by about 0.8 eV for each Am atom, and tetravalent by 0.4. So it can make americium divalent where it really isn't.", "The moments on americium are the spins alone, without the orbital moment, which opposes the spin and is usually as large or larger. The real moments on americium, and their order, may be quite different, or they may vanish.", "Americium has no stable isotope, so this crystal is radioactive.", "With spin–orbit coupling a gap in r²SCAN is usually too narrow, so it needn't be nearer the real one than the gap without.", "r²SCAN can choose the wrong magnetic order, or give one to a crystal that really has none."], "caution": "Some of these results are doubtful; see the notes after them.", "values": {"formation_energy_eV_per_atom": -3.628, "energy_above_hull_meV_per_atom": 32, "cohesive_energy_eV_per_atom": 7.28, "band_gap_eV": 1.13, "density_g_per_cm3": 6.5, "volume_Å3_per_atom": 12.11, "magnetic_order": "ferromagnetic", "kind_of_order_is_decided_in_this_method": false, "net_moment_μB_per_formula_unit": 5.0, "formation_energy_with_spin_orbit_eV_per_atom": -3.645, "band_gap_with_spin_orbit_eV": 0.85, "dimensions_of_bonding": 3, "is_polar": true, "nearest_neighbours_Å": {"Zr–O": 2.03, "Am–O": 2.16}, "neighbours": {"Am": "7 O at 2.16 to 2.46 Å", "Zr1, Zr2, Zr3, Zr4, Zr5, Zr6 and Zr7": "7 O at 2.03 to 2.36 Å", "O1, O7, O9, O10 and O16": "3 Zr at 2.04 to 2.19 Å", "O2 and O15": "2 Zr at 2.03 to 2.14 Å and 1 Am at 2.16 Å", "O3, O5, O12 and O14": "4 Zr at 2.15 to 2.36 Å", "O4, O6 and O13": "3 Zr at 2.14 to 2.31 Å and 1 Am at 2.24 to 2.33 Å", "O8": "2 Zr at 2.06 and 2.14 Å and 1 Am at 2.20 Å", "O11": "3 Zr (1 at 2.14, 1 at 2.15 and 1 at 2.24 Å) and 1 Am at 2.46 Å"}, "shortest_distances_of_other_pairs_Å": {"Zr–Zr": 3.36, "Am–Zr": 3.39}, "lowest_mixture_of_other_formulas": [{"formula": "ZrO2", "space_group": "P2_1/c", "share_of_atoms": 0.875, "formation_energy_eV_per_atom": -3.742, "structure_is_from": "the Materials Project"}, {"formula": "AmO2", "space_group": "Fm-3m", "share_of_atoms": 0.125, "formation_energy_eV_per_atom": -3.092}], "energy_above_that_mixture_meV_per_atom": 32}, "structure": {"cell": {"a": 6.897, "b": 7.385, "c": 7.376, "alpha": 89.75, "beta": 116.67, "gamma": 116.67}, "sites": [["Am", "1a", 0.0031, -0.0032, 0.0054], ["Zr", "1a", 0.4189, 0.8937, 0.9719], ["Zr", "1a", 0.4211, 0.4075, 0.479], ["Zr", "1a", 0.4934, 0.9639, 0.538], ["Zr", "1a", 0.4984, 0.465, 0.04], ["Zr", "1a", 0.9144, 0.9441, 0.4374], ["Zr", "1a", 0.9163, 0.4332, 0.9321], ["Zr", "1a", 0.995, 0.5054, 0.4968], ["O", "1a", 0.0678, 0.2612, 0.4766], ["O", "1a", 0.0832, 0.7491, 0.9805], ["O", "1a", 0.1767, 0.8386, 0.6172], ["O", "1a", 0.196, 0.3573, 0.1263], ["O", "1a", 0.2354, 0.5592, 0.8439], ["O", "1a", 0.2332, 0.0678, 0.36], ["O", "1a", 0.3458, 0.6475, 0.4947], ["O", "1a", 0.3461, 0.145, 0.9821], ["O", "1a", 0.5669, 0.9534, 0.2935], ["O", "1a", 0.5768, 0.458, 0.7965], ["O", "1a", 0.6707, 0.0881, 0.8686], ["O", "1a", 0.684, 0.5856, 0.3761], ["O", "1a", 0.7208, 0.8169, 0.1036], ["O", "1a", 0.7323, 0.3201, 0.5985], ["O", "1a", 0.8343, 0.9545, 0.6702], ["O", "1a", 0.8464, 0.4607, 0.1773]], "relaxed_in": "r²SCAN", "before_relaxation": {"source": "a guess, made by putting other elements into another crystal's structure, with its cell estimated from like compounds, by learned potentials and a fit to DFT's volumes", "space_group": "P1", "cell": {"a": 6.864, "b": 7.379, "c": 7.407, "alpha": 90.09, "beta": 116.47, "gamma": 116.46}, "sites": [["Am", "1a", 0, 0, 0], ["Zr", "1a", 0.4186, 0.8934, 0.9714], ["Zr", "1a", 0.4211, 0.4053, 0.4802], ["Zr", "1a", 0.4935, 0.9643, 0.5356], ["Zr", "1a", 0.5, 0.4653, 0.0417], ["Zr", "1a", 0.9145, 0.9428, 0.4336], ["Zr", "1a", 0.9149, 0.4348, 0.9307], ["Zr", "1a", 0.9959, 0.5062, 0.497], ["O", "1a", 0.0631, 0.2608, 0.4699], ["O", "1a", 0.0755, 0.7503, 0.9724], ["O", "1a", 0.1763, 0.8386, 0.6165], ["O", "1a", 0.1927, 0.3557, 0.1244], ["O", "1a", 0.2335, 0.5582, 0.8451], ["O", "1a", 0.2371, 0.0694, 0.3639], ["O", "1a", 0.3527, 0.6488, 0.5017], ["O", "1a", 0.3585, 0.148, 0.9896], ["O", "1a", 0.5596, 0.9468, 0.2897], ["O", "1a", 0.5729, 0.4532, 0.7963], ["O", "1a", 0.6719, 0.0867, 0.8686], ["O", "1a", 0.6824, 0.5836, 0.3766], ["O", "1a", 0.7196, 0.8137, 0.1046], ["O", "1a", 0.7332, 0.3207, 0.5989], ["O", "1a", 0.8416, 0.9659, 0.6663], ["O", "1a", 0.8541, 0.4691, 0.1792]]}}, "notes_on_the_results": {"notes": ["The lowest orders that were compared lie within 1 meV per magnetic atom of each other, so in this method the crystal would order only below about 10 K, if at all, unless other pairs of spins couple more strongly.", "Through its 7 O, Am shares edges with 7 Zr, and corners with 4 Zr. Through its 7 O, each Zr shares edges with 0 to 2 Am and 5 to 7 Zr, and corners with 0 to 1 Am and 3 to 4 Zr.", "The formation energy is relative to distorted double hcp Am (antiferromagnetic in r²SCAN, unlike the real metal), ω-Zr (lower in r²SCAN than its usual form) and O₂ molecules.", "Another structure of this formula, one built by analogy with a form of CeZr₇O₁₆, in space group P-4m2, lies 12 meV per atom above the crystal.", "The relaxed crystal is itself among the listed phases, one built by analogy with a form of CeZr₇O₁₆.", "The magnetic order is undecided, since the lowest states are too close to rank with confidence.", "Whether the band gap is direct is left open, since the calculated cell is nearly 2 copies of a smaller one, whose bands it folds together. r²SCAN puts the filled 5f levels of americium too high and the empty ones too low, so the real gap may be much wider than r²SCAN's, as it was by 1.5 to 2 eV in our tests of three dioxides."]}, "run_times": {"relaxation_and_ground_state": ["r²SCAN single point, 16 runs (spin-polarised): from 16 s (24 atoms, 3×3×3 k-mesh, light settings) to 7.2 min (48 atoms, 72 k-points) on 16 vCPUs (Intel Xeon), summing to 20 min.", "r²SCAN relaxation (24 atoms, 36 k-points, spin-polarised, 8 steps): 4.0 min on 16 vCPUs (Intel Xeon).", "r²SCAN single point with band energies, 4 runs (24 atoms, spin-polarised): from 54 s (3×3×3 k-mesh, bands at 18 k-points) to 4.8 min (144 k-points, bands at 126 k-points) on 16 vCPUs (Intel Xeon), summing to 12 min.", "r²SCAN+SOC single point with band energies, 2 runs (24 atoms, 3×3×3 k-mesh): 5.0 min (bands at 18 k-points) and 41 min (with a search for the band edges over many further k-points) on 16 vCPUs (Intel Xeon).", "Together these used 22 vCPU-hours."]}}